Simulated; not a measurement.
{"material": "amorphous Hf₅₆Zr₂₀La₁₉Y₅ oxide", "family": "amorphous high-κ oxides", "design": {"base": "Hf", "second": "Y", "second_percent": 5, "third": "Zr", "third_percent": 20, "fourth": "La", "fourth_percent": 19, "nitrogen": 0}, "nominal_atomic_percent": {"Hf": 19.44, "La": 6.6, "O": 65.28, "Y": 1.74, "Zr": 6.94}, "method": "One cell of this glass, which learned potentials quenched from the melt and DFT then relaxed. One cell's values scatter about the glass's. Springs kept the hot anions from pairing. So fast a quench leaves more disorder than a real glass has, and the composition may really crystallise or unmix. VASP then calculated the cells in r²SCAN+rVV10 at one k-point, without spin. A cell counts as relaxed if no force is over 0.15 eV/Å. A learned potential proposes how the ions follow a strain or a field, and directions in which it slides are pinned. That can leave one cell's modulus a fifth too high. The moduli are Voigt's averages, an upper bound. Neighbours are counted within 1.32 times the cation's usual distance to its three nearest anions, and their means are over the cations. The mean bond length averages each kind of bond's median. The formation energy is from the elements' crystals and molecules, whose runs had their own cutoff and k-meshes, with no correction. The electrons' responses are plain r²SCAN's. The spectrum is of independent electrons on a finer mesh, with the empty bands raised by HSE06's shift. Tauc's line is fitted where α is 30,000 to 200,000 per cm, and no gap is given where it ends well below the cells' lowest transitions. The index is at 633 nm, from ε∞ in a finite field, with that spectrum's dispersion.", "check_against_measurements": {"summary": "Against measurements on dense films and bulk glasses of oxides and oxynitrides, this method's mean error, and its root-mean-square error in a change, were: density 1% low and 5% (45 cases); Young's modulus 18% low and 21% (29 cases); index 1% high and 3% (34 cases); dielectric constant κ 3% low and 37% (76 cases); Tauc gap 13% low and 23% (31 cases, and 1 with no value). Over amorphous materials of all sorts, they were 1% high and 2% for 50 bond lengths, and 1% high and 13% for 53 coordination numbers. No formation energy or thermal conductivity was compared.", "properties": {"density": {"bar": "met", "least_change_taken_as_resolved": "12%"}, "Young's modulus": {"bar": "missed, with an error in a change of 21% (23% among films), against a bar of 11% and 64% for predicting no change", "least_change_taken_as_resolved": "26%"}, "refractive index": {"bar": "missed, with an error in a change of 4.1% among films, against a bar of 3.5% and 19% for predicting no change", "least_change_taken_as_resolved": "7%"}, "dielectric constant κ": {"bar": "missed, with an error in a change of 37% (45% among films), against a bar of 15% and 90% for predicting no change", "least_change_taken_as_resolved": "57%"}, "Tauc gap": {"bar": "missed, with an error in a change of 23%, against a bar of 9% and 39% for predicting no change", "least_change_taken_as_resolved": "26%"}, "mean bond length": {"bar": "missed, with an error in a change of 2.7% among films, against a bar of 2% and 22% for predicting no change", "least_change_taken_as_resolved": "4%"}, "mean coordination number": {"bar": "missed, with an error in a change of 13% (15% among films), against a bar of 10% and 69% for predicting no change", "least_change_taken_as_resolved": "17%"}}}, "atoms_in_the_cell": {"Hf": 19, "La": 7, "O": 64, "Y": 1, "Zr": 7}, "density_g_per_cm3": 7.853, "youngs_modulus_gpa": 125.728, "mean_coordination": 6.676, "mean_bond_length_angstrom": 2.219, "formation_energy_ev_per_atom": -3.744, "static_dielectric_constant": 21.892, "refractive_index": 2.1, "tauc_gap_ev": 5.328, "bulk_modulus_gpa": 121.811, "shear_modulus_gpa": 47.338, "electronic_dielectric_constant": 4.277, "hse06_gap_between_levels_at_gamma_ev": 5.187, "failures": [], "structure_from_the_learned_potential": {"cubic_cell_side_angstrom": 10.931, "positions_angstrom": {"Hf": [[0.167, 1.281, 2.846], [8.959, 3.424, 4.179], [5.006, 0.754, 9.585], [8.033, 7.841, 10.828], [5.762, 4.546, 10.237], [8.594, 6.242, 6.161], [4.199, 5.448, 2.29], [8.088, 10.906, 10.278], [10.633, 6.559, 3.778], [5.489, 10.336, 1.742], [10.26, 7.868, 8.347], [7.099, 2.6, 1.648], [0.435, 4.309, 1.78], [7.671, 6.003, 2.553], [5.164, 2.575, 4.669], [4.809, 7.906, 4.523], [0.486, 2.394, 9.805], [9.367, 9.551, 2.555], [7.065, 0.003, 4.705]], "La": [[10.488, 0.197, 6.429], [6.789, 9.106, 7.516], [2.055, 8.638, 2.181], [2.586, 9.62, 8.175], [2.247, 5.77, 9.924], [3.321, 2.288, 1.556], [7.583, 2.407, 7.299]], "O": [[7.14, 4.626, 8.647], [8.536, 7.737, 1.904], [3.305, 2.062, 5.371], [6.814, 6.902, 6.778], [3.375, 7.022, 3.211], [8.948, 2.159, 2.49], [5.467, 1.415, 2.819], [9.704, 2.495, 5.944], [4.182, 3.886, 3.519], [9.803, 5.666, 7.805], [5.333, 3.277, 6.592], [2.48, 4.538, 1.45], [5.091, 2.74, 9.616], [1.838, 4.742, 7.08], [2.194, 3.469, 9.693], [9.562, 4.987, 2.675], [7.213, 4.058, 3.152], [1.199, 7.349, 7.886], [7.381, 10.183, 2.842], [5.362, 3.791, 1.182], [8.495, 9.137, 9.148], [9.85, 0.112, 4.025], [0.113, 9.748, 8.476], [0.814, 2.297, 1.134], [10.121, 4.985, 5.262], [0.182, 10.489, 1.718], [6.804, 0.857, 0.61], [10.776, 8.506, 3.464], [0.214, 3.176, 3.554], [9.628, 6.842, 10.032], [5.271, 0.53, 5.416], [4.387, 6.118, 5.766], [4.887, 9.656, 9.029], [4.263, 9.708, 3.492], [7.497, 5.841, 0.472], [6.58, 9.31, 0.264], [3.46, 7.484, 8.972], [4.439, 6.029, 0.228], [1.544, 0.651, 10.058], [4.428, 4.999, 8.587], [4.223, 0.443, 0.49], [7.59, 4.489, 5.964], [6.889, 0.564, 8.767], [3.676, 0.855, 8.158], [7.291, 2.086, 4.838], [1.728, 10.557, 6.082], [0.77, 6.312, 2.117], [0.896, 2.218, 7.704], [9.79, 0.944, 10.047], [1.395, 8.602, 10.817], [3.51, 8.567, 5.975], [9.712, 3.278, 8.636], [8.577, 6.818, 4.254], [7.721, 3.404, 10.85], [9.226, 9.617, 0.495], [9.308, 8.128, 6.679], [4.212, 8.813, 1.103], [1.246, 6.711, 4.998], [8.097, 10.904, 6.409], [5.842, 6.573, 3.111], [6.531, 7.27, 9.511], [6.382, 9.013, 5.142], [10.715, 4.325, 10.782], [2.097, 0.702, 3.264]], "Y": [[3.225, 2.929, 7.704]], "Zr": [[8.93, 4.825, 9.802], [10.844, 3.933, 6.965], [4.862, 8.016, 10.301], [5.727, 5.245, 7.057], [2.462, 6.637, 6.428], [3.231, 0.111, 4.911], [0.26, 10.212, 10.569]]}}, "structure_relaxed_by_dft": {"cubic_cell_side_angstrom": 10.895, "positions_angstrom": {"Hf": [[0.103, 1.262, 2.865], [8.923, 3.427, 4.197], [5.002, 0.787, 9.573], [7.94, 7.771, 10.76], [5.749, 4.6, 10.197], [8.598, 6.269, 6.119], [4.173, 5.413, 2.287], [8.053, 10.824, 10.211], [10.676, 6.534, 3.8], [5.467, 10.292, 1.714], [10.168, 7.849, 8.318], [7.06, 2.584, 1.631], [0.419, 4.275, 1.784], [7.658, 5.974, 2.557], [5.17, 2.541, 4.662], [4.808, 7.887, 4.475], [0.5, 2.373, 9.765], [9.308, 9.466, 2.507], [7.151, 0.017, 4.628]], "La": [[10.405, 0.125, 6.415], [6.635, 9.154, 7.418], [2.072, 8.647, 2.203], [2.524, 9.652, 8.203], [2.208, 5.713, 9.886], [3.273, 2.263, 1.613], [7.567, 2.401, 7.292]], "O": [[7.141, 4.617, 8.609], [8.454, 7.704, 1.859], [3.318, 2.022, 5.364], [6.842, 6.92, 6.782], [3.365, 7.003, 3.206], [8.916, 2.139, 2.503], [5.491, 1.417, 2.787], [9.689, 2.477, 5.932], [4.171, 3.843, 3.506], [9.765, 5.664, 7.777], [5.336, 3.288, 6.561], [2.455, 4.496, 1.483], [5.153, 2.751, 9.542], [1.842, 4.801, 7.184], [2.244, 3.408, 9.727], [9.54, 4.965, 2.669], [7.185, 4.031, 3.136], [1.153, 7.388, 7.904], [7.343, 10.138, 2.747], [5.345, 3.797, 1.165], [8.365, 9.037, 9.052], [9.658, 0.062, 4.019], [0.04, 9.731, 8.496], [0.769, 2.257, 1.159], [10.125, 4.977, 5.248], [0.12, 10.456, 1.723], [6.755, 0.852, 0.542], [10.745, 8.473, 3.443], [0.223, 3.155, 3.562], [9.567, 6.802, 10.011], [5.315, 0.507, 5.35], [4.407, 6.164, 5.767], [4.83, 9.645, 9.015], [4.234, 9.684, 3.46], [7.431, 5.788, 0.476], [6.531, 9.266, 0.212], [3.457, 7.427, 8.792], [4.35, 6.019, 0.233], [1.559, 0.638, 10.021], [4.428, 4.986, 8.558], [4.185, 0.466, 0.502], [7.589, 4.506, 5.906], [6.856, 0.547, 8.71], [3.684, 0.869, 8.116], [7.289, 2.088, 4.836], [1.686, 10.514, 6.108], [0.793, 6.284, 2.118], [0.934, 2.242, 7.699], [9.748, 0.936, 10.019], [1.472, 8.608, 10.784], [3.587, 8.655, 5.965], [9.684, 3.256, 8.592], [8.594, 6.806, 4.205], [7.74, 3.386, 10.822], [9.196, 9.521, 0.427], [9.365, 8.139, 6.571], [4.204, 8.77, 1.099], [1.303, 6.745, 5.058], [8.049, 10.871, 6.415], [5.824, 6.527, 3.117], [6.409, 7.121, 9.5], [6.419, 8.991, 5.042], [10.738, 4.311, 10.716], [2.029, 0.634, 3.311]], "Y": [[3.258, 2.944, 7.7]], "Zr": [[8.913, 4.785, 9.776], [10.836, 3.934, 6.947], [4.779, 7.983, 10.228], [5.749, 5.255, 7.035], [2.511, 6.688, 6.526], [3.235, 0.056, 4.947], [0.264, 10.175, 10.564]]}}, "run_times": ["melt and quench on the learned potential PET-MAD-S 1.6 (with VASP's single points, to correct its pressure), 6 runs (98 to 101 atoms): 4,536 to 7,213 s each on 4 vCPUs (AMD EPYC, Intel Xeon).", "r²SCAN+rVV10 relaxation in VASP, 6 runs (98 to 101 atoms): 304 to 1,613 s each on 16 vCPUs (AMD EPYC, Intel Xeon).", "r²SCAN response to a field in VASP, 4 runs (98 to 101 atoms): 1,462 to 2,924 s each on 16 vCPUs (AMD EPYC, Intel Xeon).", "r²SCAN+rVV10 force constants in VASP, 4 runs (98 to 101 atoms): 642 to 1,042 s each on 16 vCPUs (AMD EPYC, Intel Xeon).", "r²SCAN+rVV10 elastic constants in VASP, 6 runs (98 to 101 atoms): 1,309 to 3,259 s each on 16 vCPUs (AMD EPYC, Intel Xeon).", "HSE06 levels in VASP, 4 runs (98 to 101 atoms): 225 to 571 s each on 16 vCPUs (AMD EPYC, Intel Xeon).", "r²SCAN optical spectrum in VASP, 4 runs (98 to 101 atoms): 940 to 1,260 s each on 16 vCPUs (AMD EPYC)."]}